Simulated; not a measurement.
{"formula": "CaVSb2O8", "space_group": "Cmmm", "property": "electric field gradients and quadrupole couplings", "method": {"name": "r²SCAN+U (U = 1 eV on V)", "program": "dft", "known_error": "In our tests on 74 crystals, none a known magnet or with a U, 83 quadrupole couplings lay typically 10% from the measured ones, but small ones can be far off, and in four salts with nearly degenerate d orbitals Fe's Mössbauer splittings were mostly 1.6 to 3 times too large."}, "notes": ["The gradients are for atoms at rest. Vzz is the tensor's principal value of largest size. A coupling is the size of eQVzz/h, for the isotope's tabulated quadrupole moment Q (Stone, IAEA, INDC(NDS)-0833, 2021). A site's number counts its element's sites in the structure's order.", "Spin–orbit coupling is left out, which can move the gradients at and beside Sb. In our tests it moved some heavy elements' by next to nothing, and Bi's in Bi₂Se₃ by over half.", "The gradients are those of the magnetic state, whose order, uneven filling of the orbitals or slight distortion can give a site a gradient or an asymmetry that the structure's symmetry forbids. Where it makes a site's atoms differ, the largest is given. An NQR line leaves out the hyperfine field of that order, which would split it.", "The remaining notes are on the crystal's structure and ground state.", "r²SCAN+U can choose the wrong magnetic order, or give one to a crystal that really has none.", "A U can give moments to a compound with one d electron that really has none, as it does the metal SrVO₃, and VO₂, whose ions really pair."], "caution": "The crystal's structure or ground state is in some doubt; see the notes after the results.", "structure": {"cell": {"a": 6.561, "b": 6.913, "c": 6.27}, "sites": [["Ca", "2a", 0, 0, 0], ["V", "2d", 0, 0, 0.5], ["Sb", "4l", 0, 0.5, 0.2551], ["O", "4i", 0, 0.3234, 0], ["O", "4j", 0, 0.3031, 0.5], ["O", "8o", 0.2036, 0, 0.2857]], "relaxed_in": "r²SCAN+U (U = 1 eV on V)", "starting_structure": "a calculated one from the Alexandria database"}, "values": {"sites": {"Ca": {"Vzz_1e21_V_per_m2": 2.8, "asymmetry": 0.49, "isotope": "43Ca", "quadrupole_coupling_size_MHz": 2.76, "highest_NQR_line_MHz": 0.577}, "V": {"Vzz_1e21_V_per_m2": -8.5, "asymmetry": 0.07, "isotope": "51V", "quadrupole_coupling_size_MHz": 10.7, "highest_NQR_line_MHz": 2.29}, "Sb": {"Vzz_1e21_V_per_m2": 10.7, "asymmetry": 0.55, "Vzz_axis": "along b", "isotope": "121Sb", "quadrupole_coupling_size_MHz": 140, "highest_NQR_line_MHz": 39.9}, "O1": {"Vzz_1e21_V_per_m2": 11.7, "asymmetry": 0.49, "isotope": "17O", "quadrupole_coupling_size_MHz": 7.26, "highest_NQR_line_MHz": 2.09}, "O2": {"Vzz_1e21_V_per_m2": -13.1, "asymmetry": 0.11, "isotope": "17O", "quadrupole_coupling_size_MHz": 8.11, "highest_NQR_line_MHz": 2.43}, "O3": {"Vzz_1e21_V_per_m2": 10.3, "asymmetry": 0.19, "isotope": "17O", "quadrupole_coupling_size_MHz": 6.35, "highest_NQR_line_MHz": 1.89}}}, "ground_state": {"method": "r²SCAN+U", "program": "dft", "energy_above_hull_meV_per_atom": 122, "magnetic_order": "antiferromagnetic"}, "notes_on_the_results": {"notes": ["By Löwdin's projections, Sb's p orbital along the axis of Vzz holds 0.57 electrons, and the two across it 0.59 each on average. These counts move charge from anions to cations, so they compare only between sites with like neighbours, and to about 0.03 electron. In our tests an imbalance of under 0.2 electron followed the gradient poorly.", "The remaining notes are on the crystal's structure and ground state.", "The electrons with a U may settle in several states, and this is the lowest that a search found in this cell."]}, "run_times": {"this_property": ["r²SCAN+U single point with electric field gradients (24 atoms, 128 k-points, spin-polarised): 18 s on 16 vCPUs (AMD EPYC).", "r²SCAN+U single point (24 atoms, 128 k-points, spin-polarised): 27 s on 16 vCPUs (AMD EPYC).", "Together these used 12 vCPU-minutes."]}}